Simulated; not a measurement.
{"formula": "CuSe", "space_group": "F-43m", "property": "Bader charges", "method": {"name": "r²SCAN, with Bader's analysis of the density", "program": "our DFT code", "known_error": "In our tests on over 100 crystals, our DFT code's and VASP's mean charges of an element differed by 0.01 e in the median, and by about 0.3 e at most, in perchlorates, where our DFT code's match a calculation with all the electrons."}, "notes": ["A Bader charge is not an oxidation state: in a salt it's usually smaller, and in an alloy it also counts how the atoms share the space.", "Our own script averages the atoms' charges, and gives any maximum of the density on a bond between two like atoms of a non-metal or metalloid to those atoms.", "Electrons between the atoms, as in an electride, count as an atom's unless the density has a maximum there."], "structure": {"cell": {"a": 5.44}, "sites": [["Cu", "4a", 0, 0, 0], ["Se", "4c", 0.25, 0.25, 0.25]], "relaxed_in": "r²SCAN", "starting_structure": "a calculated one from the Alexandria database"}, "values": {"mean_charges_e": {"Cu": 0.5, "Se": -0.5}, "mean_basin_volumes_Å3": {"Cu": 14.1, "Se": 26.1}}, "ground_state": {"method": "r²SCAN", "program": "our DFT code", "energy_above_hull_meV_per_atom": 15, "magnetic_order": "none"}, "notes_on_the_results": {"notes": ["The remaining notes are on the crystal's structure and ground state.", "The crystal lies 15 meV per atom above another structure of this formula, one from our own calculations in space group P-3m1."]}, "run_times": {"this_property": ["Our DFT code, r²SCAN single point with Bader charges (2 atoms, 17×17×17 k-mesh): 16 s on 4 vCPUs (Intel Xeon)."]}}